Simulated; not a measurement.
{"formula": "Sr2CaAg2Al7", "space_group": "R-3m", "property": "electric field gradients and quadrupole couplings", "method": {"name": "r²SCAN", "program": "dft", "known_error": "In our tests on 74 crystals, 83 quadrupole couplings of various elements lay typically 10% from the measured ones, and within 25% four times in five, though small ones can be far off."}, "notes": ["The gradients are for atoms at rest. Vzz is the tensor's principal value of largest size. A coupling is the size of eQVzz/h, for the isotope's tabulated quadrupole moment Q (Stone, IAEA, INDC(NDS)-0833, 2021). A site's number counts its element's sites in the structure's order."], "caution": "Some of these results are doubtful; see the notes after them.", "structure": {"cell": {"a": 5.71, "c": 27.244}, "sites": [["Sr", "6c", 0, 0, 0.1432], ["Ca", "3a", 0, 0, 0], ["Ag", "6c", 0, 0, 0.3356], ["Al", "3b", 0, 0, 0.5], ["Al", "18h", 0.1644, 0.8356, 0.2539]], "relaxed_in": "r²SCAN", "starting_structure": "a calculated one from the Open Quantum Materials Database"}, "values": {"sites": {"Sr": {"Vzz_1e21_V_per_m2": -1.13, "asymmetry": 0.0, "isotope": "87Sr", "quadrupole_coupling_size_MHz": 8.31, "highest_NQR_line_MHz": 1.39}, "Ca": {"Vzz_1e21_V_per_m2": 1.43, "asymmetry": 0.0, "isotope": "43Ca", "quadrupole_coupling_size_MHz": 1.41, "highest_NQR_line_MHz": 0.302}, "Ag": {"Vzz_1e21_V_per_m2": -4.7, "asymmetry": 0.0}, "Al1": {"Vzz_1e21_V_per_m2": 0.97, "asymmetry": 0.0, "Vzz_axis": "along c", "isotope": "27Al", "quadrupole_coupling_size_MHz": 3.45, "highest_NQR_line_MHz": 1.04}, "Al2": {"Vzz_1e21_V_per_m2": 0.77, "asymmetry": 0.87, "Vzz_axis": "at 64° to its shortest bond (to Ag)", "isotope": "27Al", "quadrupole_coupling_size_MHz": 2.73, "highest_NQR_line_MHz": 0.738}}}, "ground_state": {"method": "r²SCAN", "program": "dft", "energy_above_hull_meV_per_atom": 38, "magnetic_order": "none"}, "notes_on_the_results": {"notes": ["At Al2, a coarser mesh of k-points changes the gradient by 5%.", "By Löwdin's projections, Al1's p orbital along the axis of Vzz holds 0.62 electrons, and the two across it 0.75 each on average; Al2's p orbital along the axis of Vzz holds 0.69 electrons, and the two across it 0.84 each on average. These counts move charge from anions to cations, so they compare only between sites with like neighbours, and to about 0.03 electron. In our tests an imbalance of under 0.2 electron followed the gradient poorly.", "At Sr, Ca and Ag, a coarser mesh of k-points may change the gradient by up to a quarter, or by 0.04 × 10²¹ V/m² where it is small.", "Where the asymmetry is near 1, Vzz's sign and axis say little."]}, "run_times": {"this_property": ["r²SCAN single point with electric field gradients (12 atoms, 864 k-points): 9 s on 16 vCPUs (AMD EPYC).", "r²SCAN single point with electric field gradients (12 atoms, 392 k-points): 14 s on 4 vCPUs (AMD EPYC).", "r²SCAN single point (12 atoms, 392 k-points): 23 s on 4 vCPUs (AMD EPYC).", "Together these used 4.9 vCPU-minutes."]}}